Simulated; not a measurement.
{"property": "binding energies and charge levels of a defect pair", "host": "zinc-blende GaAs", "formula": "GaAs", "space_group": "F-43m", "defect": "S on a site of As next to a vacancy of Ga", "symbol": "S_As–v_Ga", "method": "The defects' values and the gaps are calculated by DFT, and not measured. The main ones are the hybrid HSE06's, with r²SCAN's beside them where those were obtained. The program is the DFT code, a plane-wave PAW code, at 420 eV, with one mean-value k-point in each supercell. In every functional the cell is held at r²SCAN's lattice, and the host's sites and the distances between them are r²SCAN's. At each charge r²SCAN relaxed many starts in the small cell (sites, bonds made or broken, spins and random moves), and the best of those in the main cell. HSE06 then relaxed the best few at the charges that might be stable, with further starts where a carrier might settle on one atom. In the main cell the lowest states' energies add r²SCAN's change from that k-point to a 2×2×2 mesh. Charged cells have Kumagai and Oba's correction (Phys. Rev. B 89, 195205), by our own code, with the static permittivity. Band edges are the perfect crystal's in the same functional, a hybrid's from a coarse mesh plus r²SCAN's change to a fine one, and they aren't shifted to the measured gap. As a check of the size, r²SCAN's lowest structures were relaxed again in the large cell. There is no spin–orbit coupling, dispersion term or vibrational energy. Each run's spin is collinear and fixed. Open shells with no net spin were tried only on dangling bonds in a covalent crystal, or where some moments had turned over by themselves. Holes on separate anions were mostly tried only with parallel spins, so their net spin is undecided.", "known_error": "Against 60 measured levels of pairs, most of them in Si and none a deep one in an oxide, this method's HSE06 missed by 0.09 eV on average and by at most 0.42, so close levels or spins may be in the wrong order, and 14 of the 60 came out metastable or at or beyond a band's edge. Against 18 measured binding energies HSE06 missed by 0.21 eV on average and by at most 0.74, nearly always binding too strongly. Other functionals' values weren't checked against measurements. Levels in wide-gap oxides and nitrides are probably less sure, since they move with the share of exact exchange. The large cell moved about 95% of r²SCAN's levels and bindings by 0.09 eV or less, though it tends to move a layered host's further. Searching 61 defects again, with three times the random moves, found a lower state in HSE06 for 5 of them, by 0.2 to 0.5 eV, and at 7 of 183 stable charges.", "definitions": "The two parts are nearest neighbours of their kinds of site, and an interstitial lies beside its partner or on an atom beside it. A binding energy is the separate parts' energy less the pair's, so it's positive where they attract. At a fixed charge the parts share it in the cheapest way that their counted states allow, which may leave a hole (h⁺) or an electron (e⁻) to the crystal. At a given Fermi level each has its own stable charge, and electrons come and go at that level. A neutral defect is the lowest of its neutral state and its charged ones with their carriers given to the crystal, at the band's edge or self-trapped. Each charge has the lowest sites, shape and spin that were found for it, so a level may join states on unlike sites. Levels are thermodynamic. Stable charges, structures and unlabelled values are HSE06's. A level at or just beyond an edge is of a localised state, and may lie inside the real gap, above all where HSE06's is too narrow. Another functional's values are for the same charges, from its own valence band, and may lie outside its own gap. They're left out where no such state was obtained in it, or its lowest isn't counted. A state isn't counted if a carrier has over 30% of its weight spread on the far half of the atoms, so shallow, hydrogen-like levels are missing, and such a donor or acceptor shows as charged across the gap. Nor is one in which the host breaks down at an extreme charge, by joining its anions with more holes than the parts bring or by further atoms leaving their sites, though most that have a milder charge's shape do count, as do most pairs with v_O at +2. Such states weren't searched in full. A state's energy is its cell's less the perfect cell's, with its electrons exchanged at the valence band's top and no reservoir for its atoms. Its nearest atoms are in Å from its middle. An atom's moment is the spin in its share of the cell, which can be a neighbour's dangling bond's. A small v is a vacancy.", "notes_with_values_in_HSE06_unless_they_name_another_method": ["Some of these results are doubtful; see the notes after them."], "band_gap_eV": {"HSE06": 1.35, "r2SCAN": 0.96}, "binding_energies": {"at_fixed_charge": [{"reaction": "S_As(+1) + v_Ga(-1) → S_As–v_Ga(0)", "binding_eV": {"HSE06": 1.0, "r2SCAN": 0.94, "r2SCAN_in_the_large_cell": 0.97}}, {"reaction": "S_As(+1) + v_Ga(-2) → S_As–v_Ga(-1)", "binding_eV": {"HSE06": 1.19, "r2SCAN": 1.19, "r2SCAN_in_the_large_cell": 1.15}}, {"reaction": "S_As(+1) + v_Ga(-3) → S_As–v_Ga(-2)", "binding_eV": {"HSE06": 1.42, "r2SCAN": 1.39, "r2SCAN_in_the_large_cell": 1.38}}], "by_fermi_level_in_HSE06": [{"fermi_level": "the valence band's top", "reaction": "S_As(+1) + v_Ga(0) + e⁻ → S_As–v_Ga(0)", "binding_eV": {"HSE06": 0.73}}, {"fermi_level": "mid-gap", "reaction": "S_As(+1) + v_Ga(-2) + e⁻ → S_As–v_Ga(-2)", "binding_eV": {"HSE06": 1.4}}, {"fermi_level": "the conduction band's bottom", "reaction": "S_As(+1) + v_Ga(-3) → S_As–v_Ga(-2)", "binding_eV": {"HSE06": 1.42}}], "between_neutral_defects_in_HSE06": {"binding_eV": {"HSE06": 2.07}, "with_their_carriers_in_the_crystal": ["S_As(+1)"]}, "further_apart_in_r2SCAN": {"charge": -2, "about": "Some pairings beyond nearest neighbours, on the nearest pair's kinds of site, each relaxed once at its spin, with no search. A negative energy means that it's bound more strongly.", "pairings": [{"sites_apart_Å": 4.7, "energy_above_the_nearest_pair_eV": {"r2SCAN": 0.67}}]}}, "stable_charges_in_HSE06": [0, -1, -2], "charge_transition_levels": [{"transition": "(0/-1)", "above_valence_band_eV": {"HSE06": 0.27, "r2SCAN": 0.1, "r2SCAN_in_the_large_cell": 0.15}, "below_conduction_band_in_HSE06_eV": 1.08}, {"transition": "(-1/-2)", "above_valence_band_eV": {"HSE06": 0.46, "r2SCAN": 0.34, "r2SCAN_in_the_large_cell": 0.32}, "below_conduction_band_in_HSE06_eV": 0.88}], "parts_alone": {"S_As": {"stable_charges_in_HSE06": [1], "charge_transition_levels": []}, "v_Ga": {"stable_charges_in_HSE06": [0, -1, -2, -3], "charge_transition_levels": [{"transition": "(0/-1)", "above_valence_band_eV": {"HSE06": 0.27}, "below_conduction_band_in_HSE06_eV": 1.08}, {"transition": "(-1/-2)", "above_valence_band_eV": {"HSE06": 0.46, "r2SCAN": 0.35, "r2SCAN_in_the_large_cell": 0.33}, "below_conduction_band_in_HSE06_eV": 0.89}, {"transition": "(-2/-3)", "above_valence_band_eV": {"HSE06": 0.69, "r2SCAN": 0.54, "r2SCAN_in_the_large_cell": 0.55}, "below_conduction_band_in_HSE06_eV": 0.66}]}}, "states": [{"method": "HSE06, with r²SCAN's change to the finer mesh in its energy", "charge": 0, "stable_for_fermi_levels_eV": [0.0, 0.27], "net_spin_μB": 2, "structure": "One S lies on a 4-fold site of As, with 3 Ga at 2.37 Å. A 4-fold site of Ga is empty, 2.56 Å from the S. Its largest moments, in μB, are 0.45 on As, 0.44 on As and 0.29 on As.", "energy_eV": {"HSE06": 7740.779}, "of_which_Kumagai_Oba_correction_eV": 0, "nearest_atoms": ["S -0.73 -0.74 0.74", "As -0.46 2.02 -2.02", "As 2.08 2.11 0.54", "As 2.09 -0.55 -2.12", "Ga 0.66 -2.09 2.09", "Ga -2.09 -2.09 -0.66", "Ga -2.09 0.66 2.09"], "next_state_found": {"method": "HSE06, with r²SCAN's change to the finer mesh in its energy", "higher_by_eV": {"HSE06": 0.06}, "net_spin_μB": 0, "structure": "One S lies on a 4-fold site of As, with 3 Ga at 2.36 to 2.38 Å. A 4-fold site of Ga is empty, 2.54 Å from the S. Its largest moments, in μB, are 0.53 on As and -0.52 on As. With opposed moments it may be a broken-symmetry stand-in, in which case the true spin state and the gaps to other spins may differ."}}, {"method": "HSE06, with r²SCAN's change to the finer mesh in its energy", "charge": -1, "stable_for_fermi_levels_eV": [0.27, 0.46], "net_spin_μB": 1, "structure": "One S lies on a 4-fold site of As, with 3 Ga at 2.37 Å. A 4-fold site of Ga is empty, 2.56 Å from the S. Its largest moments, in μB, are 0.27 on As and 0.26 on As.", "energy_eV": {"HSE06": 7741.045}, "of_which_Kumagai_Oba_correction_eV": 0.166, "nearest_atoms": ["S 0.74 0.74 0.74", "As -1.98 0.48 -1.98", "As 0.50 -2.08 -2.00", "As -2.00 -2.08 0.50", "Ga 2.08 -0.67 2.08", "Ga 2.07 2.09 -0.67", "Ga -0.67 2.10 2.07"]}, {"method": "HSE06, with r²SCAN's change to the finer mesh in its energy", "charge": -2, "stable_for_fermi_levels_eV": [0.46, 1.35], "net_spin_μB": 0, "structure": "One S lies on a 4-fold site of As, with 3 Ga at 2.36 to 2.37 Å. A 4-fold site of Ga is empty, 2.56 Å from the S.", "energy_eV": {"HSE06": 7741.509}, "of_which_Kumagai_Oba_correction_eV": 0.486, "nearest_atoms": ["S 0.74 0.74 0.74", "As -1.98 0.49 -1.98", "As 0.50 -1.98 -1.99", "As -1.99 -1.98 0.50", "Ga 2.07 2.07 -0.69", "Ga -0.69 2.08 2.08", "Ga 2.07 -0.69 2.07"]}], "search": {"charges_tried": [-4, -3, -2, -1, 0, 1, 2], "r2SCAN_relaxations_in_the_small_cell": 298, "r2SCAN_relaxations_in_the_main_cell": 57, "HSE06_relaxations": 5}, "host_crystal": {"lattice": "relaxed in r²SCAN", "primitive_cell_Å": ["2.8335 -2.8335 0.0000", "-2.8335 0.0000 -2.8333", "2.8335 2.8335 0.0000"], "atoms_Å": ["Ga 0.0000 0.0000 0.0000", "As 1.4167 -1.4167 -1.4167"], "static_permittivity_in_r2SCAN_xx_yy_zz": [13.6, 13.6, 13.6], "supercells": {"small": {"atoms": 64, "nearest_image_Å": 11.3}, "main": {"atoms": 216, "nearest_image_Å": 17.0, "matrix": [[3, 6, 3], [3, 0, 3], [3, 0, -3]], "k_point": [0.23, -0.23, -0.25]}, "large": {"atoms": 440, "nearest_image_Å": 23.7}}}, "notes_on_the_results": {"notes_with_values_in_HSE06_unless_they_name_another_method": ["S_As–v_Ga(0) has another spin within 0.1 eV, so its spin is undecided.", "v_Ga(0) has another spin within 0.1 eV, so its spin is undecided.", "In r²SCAN, at some Fermi levels, the atoms of v_Ga are lower as another defect of charge +1, which isn't counted. There: One As lies on a 4-fold site of Ga, with 3 As at 2.49 Å. A 4-fold site of As is empty, 2.30 Å from the As."]}, "run_times": ["search of many r²SCAN relaxations, four at a time, in the small cell, 12 runs (63 to 64 atoms): 795 to 2,905 s each on 16 vCPUs (AMD EPYC).", "r²SCAN relaxation, in the main cell: 72 s on 32 vCPUs (AMD EPYC).", "r²SCAN relaxation, in the main cell, 58 runs: 7 to 29 s each on one H100.", "HSE06 band edges, in the primitive cell (2 atoms): 15 s on 32 vCPUs (AMD EPYC).", "r²SCAN band edges, in the primitive cell, 2 runs (2 atoms): 6 to 25 s each on 32 vCPUs (AMD EPYC).", "HSE06 relaxation, in the main cell, 6 runs: 16 to 73 s each on one H100.", "r²SCAN single point, in the main cell on 2×2×2 k-points: 273 s on 32 vCPUs (AMD EPYC).", "r²SCAN single point, in the main cell on 2×2×2 k-points, 13 runs: 11 to 21 s each on one H100.", "r²SCAN single point, in the main cell, 5 runs: 5 to 9 s each on one H100.", "r²SCAN relaxation, in the large cell, 4 runs: 14 to 66 s each on one H100."]}